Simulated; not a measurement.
{"formula": "ZrTiCo2", "space_group": "Fm-3m", "property": "Bader charges", "method": {"name": "r²SCAN, with Bader's analysis of the density", "program": "our DFT code", "known_error": "In our tests on over 100 crystals, our DFT code's and VASP's mean charges of an element differed by 0.01 e in the median, and by about 0.3 e at most, in perchlorates, where our DFT code's match a calculation with all the electrons."}, "notes": ["A Bader charge is not an oxidation state: in a salt it's usually smaller, and in an alloy it also counts how the atoms share the space.", "Our own script averages the atoms' charges, and gives any maximum of the density on a bond between two like atoms of a non-metal or metalloid to those atoms.", "Electrons between the atoms, as in an electride, count as an atom's unless the density has a maximum there.", "The remaining notes are on the crystal's structure and ground state.", "r²SCAN puts the magnetic metals Cr, Fe and Co too low in energy beside many of their compounds, so one that has been made can seem unstable, most of all where that element is among its competing phases.", "r²SCAN can give a metal moments that are too large, or that the real one lacks, and can choose the wrong order."], "structure": {"cell": {"a": 6.214}, "sites": [["Zr", "4a", 0, 0, 0], ["Ti", "4b", 0.5, 0.5, 0.5], ["Co", "8c", 0.25, 0.25, 0.25]], "relaxed_in": "r²SCAN", "starting_structure": "a calculated one from the Alexandria database"}, "values": {"mean_charges_e": {"Zr": 1.39, "Ti": 1.28, "Co": -1.33}, "mean_basin_volumes_Å3": {"Zr": 13.6, "Ti": 10.7, "Co": 17.8}}, "ground_state": {"method": "r²SCAN", "program": "our DFT code", "energy_above_hull_meV_per_atom": 40, "magnetic_order": "ferromagnetic"}, "notes_on_the_results": {"notes": ["The remaining notes are on the crystal's structure and ground state.", "The crystal's relaxation began in space group Pmmn with 8 atoms in the primitive cell, and ended within 0.03 Å of the higher symmetry of space group Fm-3m."]}, "run_times": {"this_property": ["Our DFT code, r²SCAN single point with Bader charges (8 atoms, 756 k-points, spin-polarised): 55 s on 16 vCPUs (Intel Xeon)."]}}